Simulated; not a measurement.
{"formula": "NbMnPd2", "space_group": "P4/mmm", "property": "optical response and colour of a metal", "method": {"name": "r²SCAN", "program": "dft", "known_error": "In our tests on 21 metals, its reflectance near 633 nm missed the measured one by 4 percentage points in the median, but by 19 to 28 in copper, TiN and AuAl₂, and in an earlier test by 38 in VN."}, "notes": ["The spectrum is that of independent particles, without local fields or spin–orbit coupling. The free electrons' damping isn't calculated, but taken as 0.1 eV. The transitions between bands are smeared by 0.1 eV, and their lifetimes, which would smooth peaks and dips, are left out.", "A reflectance is a flat surface's at normal incidence, and the colour is that of its mirror reflection in daylight. They and ε are means over polarisations. The film is free-standing and has that mean ε, and the sunlight is AM1.5G. The sphere is far smaller than the wavelength, and a value for a range is a mean over photon energy. The dip is the lowest clear local minimum from 390 to 750 nm, and its place is only rough.", "These are the figures of the magnetic order that is given, and can change much with that order. The plasma energy and colour can be far off if the moments are false.", "The lowest plasmon is taken as the first energy at which ε₁ rises through zero with an ε₂ under 2, or under 5 if that zero is sharp. The strongest peak of energy loss can lie far higher. Over 8 eV ε₁ often grazes zero, so the plasmon can be many eV wide, and another zero could have counted. Its energy hasn't been tested against measurement.", "The remaining notes are on the crystal's structure and ground state.", "r²SCAN can give a metal moments that are too large, or that the real one lacks, and can choose the wrong order."], "structure": {"cell": {"a": 3.917, "c": 3.963}, "sites": [["Nb", "1a", 0, 0, 0], ["Mn", "1c", 0.5, 0.5, 0], ["Pd", "2e", 0, 0.5, 0.5]], "relaxed_in": "r²SCAN", "starting_structure": "a calculated one from the Alexandria database"}, "values": {"unscreened_plasma_energy_of_free_electrons_eV": 4.19, "least_unscreened_plasma_energy_over_polarisations_eV": 3.89, "polarisation_of_plasmon_and_onset": "along c", "lowest_plasmon_eV": 10.87, "interband_onset_eV": null, "reflectance_percent": {"450 nm": 64, "550 nm": 62, "633 nm": 58, "650 nm": 57}, "permittivity_at_633_nm": {"ε1": 15, "ε2": 35}, "dip_in_reflectance": {"wavelength_nm": 390, "reflectance_percent": 54}, "interband_ε2": {"0.5 eV": 41, "0.75 eV": 27, "1 eV": 22, "1.25 eV": 21, "1.5 eV": 25, "2 eV": 36, "3 eV": 17, "5 eV": 8.2}, "colour_CIELAB": {"L*": 83, "a*": -2, "b*": -2, "C*": 3}, "sunlight_absorbed_by_an_opaque_piece_percent": 42, "daylight_through_a_10_nm_film_percent": 11, "width_of_hyperbolic_range_eV": 0.0, "absorption_of_a_small_sphere_in_water_um2_per_um3": {"400 to 700 nm": 9.3, "700 to 1350 nm": 3.9}, "mean_interband_ε2_from_800_to_2500_nm": 26}, "ground_state": {"method": "r²SCAN", "program": "dft", "energy_above_hull_meV_per_atom": 139, "magnetic_order": "ferrimagnetic"}, "notes_on_the_results": {"notes": ["The free electrons' plasma energy is 4.19 eV (3.9 across c and 4.7 along c). The plasmon is given for light polarised along c, where the crystal conducts best. That polarisation's ε₁ first rises through zero at 1.00 eV, but with an ε₂ of 20 that is too damped to count as a plasmon. The lowest zero that is sharp, or has little loss, is the plasmon at 10.87 eV.", "Up to 8 eV, the mean ε₂ of the transitions between bands has a local peak of 37 at 2.2 eV. For light polarised along c, the ε₂ of the transitions between bands is already over 1 at 0.3 eV, the lowest energy that is looked at, so no onset is given. A clear window, in which it stays under 1 just above the plasmon, is looked for only where the plasmon lies under 5 eV.", "At 633 nm, depending on the polarisation, it reflects 59% across c and 56% along c, a contrast of 3 points.", "The absorption of a small sphere of it in water has no strong, clear peak between 0.5 and 5 eV, but rises to 66 μm² per μm³ by 5 eV. The sphere's plasmon needs ε₁ near −3.5 and a small ε₂.", "From 3.07 eV to 3.27 eV, ε₁ is negative for one polarisation and positive for another, and that is the widest of several such stretches. But to count as hyperbolic it has to be larger in size than ε₂ in both, and no such range is 0.05 eV wide. Within that stretch it comes nearest at 3.16 eV, where ε is −4.6 + 18i across c and 1.2 + 16i along c."]}, "run_times": {"this_property": ["r²SCAN single point with independent-particle optics (4 atoms, 3,528 k-points, 1,764-point k-mesh for the optics, 73 bands, k·p interpolation between the k-points, spin-polarised): 2.5 min on 4 vCPUs (Intel Xeon)."]}}